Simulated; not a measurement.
{"material": "rutile SnO₂, stress-free", "wanted": "its permittivity, soft modes and gap, as a capacitor's dielectric", "series": ["rutile MO₂, stress-free: M changes"], "method": "Plane-wave PAW DFT in VASP 6.6.1 (a patched build, r10), at 0 K and without spin, in a neutral periodic cell, Sn₈O₁₆. It has a cutoff of 600 eV, mostly the GW potentials, a correction for Pulay stress, and 16 k-points, moved a quarter of a step off Γ. The learned potential PET-MAD searched for distortions from 34 shaken starts, and PBEsol relaxed its lowest minimum. Each functional relaxed the atoms and the lattice itself, and went on downhill wherever a vibration at Γ was unstable, alone or with a strain, whose stiffness was taken from the learned potential. So only distortions with this cell's period were tried. Force constants are by central differences: along all 69 directions in PBEsol, and along the soft and polar ones (6 in r²SCAN+rVV10 and 6 in the LDA) in the others, with PBEsol's between the rest. Optical permittivities and Born charges are by perturbation theory, which VASP doesn't have for meta-GGAs. So each permittivity that is labelled r²SCAN+rVV10 has that functional's structure and forces, but PBEsol's optical part and Born charges on that structure. For fields of 1 MV/cm, the atoms are relaxed at fixed strain under the field's forces on their zero-field Born charges, with the symmetry that the field leaves. Gaps are on a finer mesh through Γ. A hybrid's is for the r²SCAN+rVV10 structure, as PBEsol's gap there plus the hybrid's change from it on a coarse mesh. The dielectric-dependent hybrid is PBE0 with its share of exact exchange set to 1 over PBEsol's mean optical permittivity there. G₀W₀'s gap is likewise PBEsol's plus its change, from PBEsol's orbitals in the primitive cell, with full-frequency screening and the basis extrapolated from cutoffs of 250 and 400 eV. ", "definitions": "Permittivities are relative and at fixed strain, for one domain with classical ions at 0 K, and have no part from moving walls, hopping defects or carriers. a, b and c are the conventional axes of the ideal rutile structure, as this cell deforms them. Where it shears them, values along a, b and c are along the three perpendicular directions that lie nearest to them. A mean is a third of the trace. A numerical range is for every force constant being 0.1 eV/Å² stiffer or softer, and a permittivity is given as over a value where a direction that carries a dipole is too flat to resolve. The permittivity between two fields is the change in electric displacement over the change in field, each applied to the relaxed cell. An axis's soft mode is the lowest transverse vibration that gives at least a tenth of the ions' permittivity along it, or else the one that gives most. Where several give about a tenth, a slight change in the forces can change which that is. A negative frequency is an imaginary one. A polar distortion is one that allows a polarisation which the ions on their ideal sites wouldn't, and may be only a dopant's off-centring. Shifts are from the nearest ideal sites, less the anions' mean shift. Their polarisation has no part from the electrons, and includes that of the atoms that move around a dopant or vacancy, which isn't ferroelectricity. Space groups hold within 0.012 Å, and coordinations are Hoppe's effective ones. A cell's framework is the bonds of the cations on Sn's sites, up to 1.3 times each one's mean length. The cell counts as its phase while it keeps most of the ideal framework's bonds, gains few others, and keeps roughly its shape, so it may be tilted, distorted, or rebuilt around a dopant.", "known_errors": ["Against measurements, where the first method is judged by marks that were set beforehand. In these checks alone, a cell with any polar distortion counts as having a 1/ε of 0, since none of the measured crystals is ferroelectric.", "1/ε of rutile, anatase, SnO₂ and GeO₂ at room temperature, in r²SCAN+rVV10, PBEsol and the LDA: 7 values are off by a mean 27%, 31% and 21%, or with signs −23%, −31% and −19% (mark 20%). That misses.", "1/ε of rutile, titanates and BaZrO₃ under 50 K, in r²SCAN+rVV10, PBEsol and the LDA: 6 values are off by a mean 32%, 49% and 31%, or with signs −27%, −49% and −2.7% (mark 20%). That misses.", "1/ε between undoped oxides or their axes, in r²SCAN+rVV10, PBEsol and the LDA: 20 changes are off by 23%, 24% and 26% of their mean size (mark 50%); the sign is right in 20, 20 and 20 of 20 (mark 80%). That passes. Scored again afterwards, with each polar cell's own permittivity: 20 changes are off by 24%, 26% and 26% of their mean size; the sign is right in 20, 19 and 20 of 20.", "SrTiO₃'s permittivity between ±1 MV/cm at room temperature, from a fit that is probably extrapolated, and which of two directions in rutile a field lowers more, in r²SCAN+rVV10, PBEsol and the LDA: 1 value is off by 39%, 54% and 17%, or with signs 39%, 54% and 17% (mark 30%); the sign is right in 1, 1 and 1 of 1 (mark 100%). That misses.", "Undoped oxides' soft modes at room temperature, in r²SCAN+rVV10, PBEsol and the LDA: 11 values are off by a mean 17%, 27% and 15%, or with signs −14%, −27% and −9% (mark 15%). That misses.", "Undoped oxides' lattice constants at room temperature, in r²SCAN+rVV10, PBEsol and the LDA: 12 values are off by a mean 0.2%, 0.3% and 1.2%, or with signs −0.2%, −0.3% and −1.2% (mark 0.5%). That passes.", "Undoped oxides' optical permittivity, which for the first method is PBEsol's on its structure, in r²SCAN+rVV10, PBEsol and the LDA: 7 values are off by a mean 15%, 16% and 15%, or with signs 15%, 16% and 15% (mark 10%). That misses.", "Undoped oxides' gaps, mostly optical ones, in HSE06, the dielectric-dependent hybrid, r²SCAN+rVV10, PBEsol and the LDA: 18 values are off by a mean 8%, 6%, 29%, 42% and 40%, or with signs −2.6%, 3.0%, −29%, −42% and −40% (mark 10%); 11 changes are off by 38%, 20%, 38%, 48% and 43% of their mean size (mark 50%); the sign is right in 10, 11, 10, 9 and 10 of 11 (mark 80%). That passes.", "A ferroelectric cell's permittivity is that of one frozen domain. So a dopant or strain that makes it more polar can lower it here, and yet raise it at room temperature, by bringing the Curie point nearer. No such permittivity has a check against measurements.", "A finer k-mesh moved a soft mode's force constant by up to 0.1 eV/Å² in rutile, anatase and SrTiO₃, which is about 3% of a permittivity of 100, and 30% of one of 1,000. Equivalent axes can differ by as much. Four cases were repeated whole on finer meshes, which moved their gaps by under 1%.", "In the first 63 repeats in Quantum ESPRESSO, with other potentials, PBEsol's 1/ε differed by a median 3%. Soft crystals differed more: KTaO₃'s permittivity was about 330 here and 2,500 there, and BaO's 109 and 75.", "The learned potential slightly favours polar forms. Of the first 135 cells that were searched again from another seed, two ended lower, by 1 and 4 meV per formula unit. "], "doubts": ["Some of these results are doubtful; see the notes after them."], "static_permittivity_along_a_b_c": {"r²SCAN+rVV10": [12.3, 12.3, 10.0], "PBEsol": [13.5, 13.5, 10.4], "LDA": [12.9, 12.9, 10.0]}, "mean_static_permittivity": {"r²SCAN+rVV10": 11.6, "PBEsol": 12.5, "LDA": 12.0}, "optical_permittivity_along_a_b_c": {"PBEsol on the r²SCAN+rVV10 structure": [4.49, 4.49, 4.83], "PBEsol": [4.56, 4.56, 4.9], "LDA": [4.39, 4.39, 4.74]}, "along b (the most polarisable axis in PBEsol)": {"static_permittivity's_numerical_range": {"r²SCAN+rVV10": [12.2, 12.4], "PBEsol": [13.4, 13.7], "LDA": [12.8, 13.0]}, "permittivity_between_fields_of_±1_MV_per_cm": {"r²SCAN+rVV10": 12.3, "PBEsol": 13.6, "LDA": 12.9}, "polarisation_gained_in_each_field_uC_per_cm2": {"r²SCAN+rVV10": [1.0, 1.0], "PBEsol": [1.11, 1.11], "LDA": [1.06, 1.06]}, "energy_stored_in_each_field_J_per_cm3": {"r²SCAN+rVV10": [0.5, 0.5], "PBEsol": [0.56, 0.56], "LDA": [0.53, 0.53]}}, "soft_mode_along_a_b_c_per_cm": {"r²SCAN+rVV10": [237, 237, 463], "PBEsol": [220, 220, 447], "LDA": [224, 224, 461]}, "its_share_of_the_ions'_permittivity": {"r²SCAN+rVV10": [0.62, 0.62, 1.0], "PBEsol": [0.67, 0.67, 1.0], "LDA": [0.68, 0.68, 1.0]}, "the_cell's_lowest_and_highest_optical_vibration_per_cm": {"PBEsol": [97, 733]}, "gap_eV": {"r²SCAN+rVV10": 1.78, "PBEsol": 0.92, "LDA": 1.19, "HSE06": 2.91, "dielectric-dependent hybrid": 3.3, "G₀W₀": 3.01}, "dielectric-dependent_hybrid's_share_of_exact_exchange": 0.217, "space_group": {"r²SCAN+rVV10": "P4_2/mnm", "PBEsol": "P4_2/mnm", "LDA": "P4_2/mnm"}, "a_b_c_A": {"r²SCAN+rVV10": [4.747, 4.747, 3.201], "PBEsol": [4.769, 4.769, 3.211], "LDA": [4.724, 4.724, 3.192]}, "angles_deg": {"r²SCAN+rVV10": [90.0, 90.0, 90.0], "PBEsol": [90.0, 90.0, 90.0], "LDA": [90.0, 90.0, 90.0]}, "volume_per_formula_unit_A3": {"r²SCAN+rVV10": 36.07, "PBEsol": 36.52, "LDA": 35.62}, "mean_polar_shift_of_Sn_along_a_b_c_A": {"r²SCAN+rVV10": [0.0, 0.0, 0.0], "PBEsol": [0.0, 0.0, 0.0], "LDA": [0.0, 0.0, 0.0]}, "what_explains_them_in_r²SCAN+rVV10": {"by_element": {"Sn": {"mean_bond_A": 2.061, "shortest_bond_A": 2.053, "coordination": 6.0, "largest_shift_A": 0.0, "mean_PBEsol_born_charge_along_a_b_c_e": [4.13, 4.13, 4.54]}, "O": {"largest_shift_A": 0.01, "mean_PBEsol_born_charge_along_a_b_c_e": [-2.07, -2.07, -2.27]}}, "framework's_bonds": {"ideal": 48, "lost": 0, "new": 0}, "valence_edge": {"over_the_mean_potential_at_the_oxygen_cores_eV": 122.5, "elements'_shares": {"O": 1.0}}, "conduction_edge": {"over_the_mean_potential_at_the_oxygen_cores_eV": 124.27, "elements'_shares": {"Sn": 0.58, "O": 0.42}}}, "second_code": {"method": "PBEsol in Quantum ESPRESSO 7.5, with PseudoDojo's norm-conserving potentials at 100 Ry, on VASP's PBEsol structure and k-points. It has its own optical permittivity, Born charges and forces, with the ions free only along VASP's responses to fields. A negative inverse means that this structure is unstable there.", "1000_over_each_principal_static_permittivity": {"VASP": [73.9, 73.9, 95.8], "Quantum ESPRESSO": [73.9, 73.9, 97.7]}, "mean_optical_permittivity": {"VASP": 4.68, "Quantum ESPRESSO": 4.69}, "its_pressure_less_VASP's_GPa": 1.3}, "wholly_in_r²SCAN+rVV10": {"no_result": "The runs in finite fields, for r²SCAN+rVV10's own optical permittivity and Born charges, hadn't converged, since those charges were far from adding up to zero."}, "r²SCAN+rVV10_structure": {"cell_A": [[4.747, 4.747, 0.0], [4.747, -4.747, 0.0], [-4.747, 0.0, -6.402]], "fractional_positions": {"Sn": "0.3750 0.8750 0.7500; 0.1250 0.6250 0.2500; 0.8750 0.3750 0.7500; 0.2500 0.2500 0.5000; 0.6250 0.1250 0.2500; 0.0000 0.0000 0.0000; 0.7500 0.7500 0.5000; 0.5000 0.5000 0.0000", "O": "0.3750 0.1808 0.7500; 0.3750 0.5692 0.7500; 0.0558 0.7500 0.5000; 0.4442 0.7500 0.5000; 0.1250 0.3192 0.2500; 0.1250 0.9308 0.2500; 0.1942 0.5000 0.0000; 0.8750 0.0692 0.7500; 0.8750 0.6808 0.7500; 0.5558 0.2500 0.5000; 0.9442 0.2500 0.5000; 0.6250 0.4308 0.2500; 0.3058 0.0000 0.0000; 0.6942 0.0000 0.0000; 0.6250 0.8192 0.2500; 0.8058 0.5000 0.0000"}}, "notes_on_the_results": {"doubts": ["In PBEsol the gap is under 1 eV, where a functional's error in it weighs heavily on the permittivity."]}, "run_times": ["a search with the learned potential PET-MAD, 4 runs (12 to 24 atoms): 28 to 71 s each on 16 vCPUs (AMD EPYC).", "PBEsol permittivity and Born charges by perturbation theory in Quantum ESPRESSO (24 atoms): 2,470 s on 16 vCPUs (AMD EPYC).", "PBEsol forces on displaced atoms in Quantum ESPRESSO, 3 runs (24 atoms): 410 to 566 s each on 16 vCPUs (AMD EPYC)."]}